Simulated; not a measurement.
{"material": "amorphous SiO₂/largely crystalline HfO₂ with an oxide layer of Ta, at 10.9×10¹⁴ cations/cm²", "family": "thinner and thicker dipole layers between amorphous silica and largely crystalline hafnia", "design": {"dopant": "Ta", "codopant": null, "share": 50, "cations": 12}, "added_cations_1e14_per_cm2": {"Ta": 10.88}, "method": "Learned potentials made this structure. NEP89 quenched the two films, and PET-MAD relaxed them, and then, with every mass set to 25 u, melted the middle of the stack at 5000 K, held it at 3200 K for 4.5 ps, cooled it to 1400 K in 9 ps and then to 100 K, and relaxed it. r²SCAN at 500 eV (PAW, Γ point, dipole correction) then relaxed it for up to 12 steps, towards 0.12 eV/Å. Atoms tagged 0 stayed where the potentials put them, and those tagged 2 moved as one body. The undoped stacks' and crystalline oxides' values were calculated beforehand in the DFT code, with the same PAW files. A threshold shift is the vacuum step of a blank, which is the same stack with a layer of HfO₂, less this stack's. The blank's layer has as many cations as this one. What HSE06 adds to the blank is taken from a blank with eight. No cell was tested for whether bonds still join the silica to the hafnia.", "check_against_measurements": "At this dose the method failed its check. With La, Al and Y, mean shifts from the blank were 0.37 V off, where predicting no shift gives 0.29, though the three came out in the measured order. From the stack with no layer, which wasn't the check's zero, they were 0.20 V off. The measured values were interpolated or scaled from other doses, and the other elements and quantities are unchecked at this one. Measured with Ta alone, in other stacks: about +0.1 V from a cap of unknown dose (Sato et al., VLSI Symposium 2008).", "limits": "There is no silicon channel, gate metal or fixed charge, and the layer was put at the interface by hand. The potentials have no explicit long-range electrostatics. PET-MAD's energies favour large dipoles more than r²SCAN's do, so it probably exaggerates differences between layers. The slab's free faces can set its gap. The melt's height is fixed by an assumed volume for each oxide, which the added thickness mostly repeats.", "note": "This is one small glass. Its step scatters from glass to glass by 0.6 to 1.2 V, depending on the layer, so only the mean of many is a prediction. A state's shares are as the DFT code divides it among the atoms, and another division would give other shares.", "zero_of_the_shifts": "The blank only adds HfO₂ to HfO₂, which should shift nothing, yet its vacuum step lies 0.41 ± 0.05 V from that of the stack with no layer, for an unknown cause. So the zero of these shifts is unsure by about that much, and those from the blank were mostly more negative than the measured ones. This layer's mean shift is negative from the blank and positive from the stack with no layer, so the calculation doesn't show which way it moves a threshold.", "threshold_shift_of_all_cells_V": {"mean": -0.365, "standard_error": 0.061, "cells": 128, "mean_from_the_stack_with_no_layer": 0.045}, "r2SCAN": {"vacuum_step_hafnia_less_silica_eV": -0.155, "slab_gap_eV": 2.672, "highest_filled_state_shares": {"O": 0.95, "Si": 0.0, "Hf": 0.05, "Ta": 0.0}, "lowest_empty_state_shares": {"O": 0.39, "Si": 0.03, "Hf": 0.01, "Ta": 0.57}, "threshold_shift_V": -1.297, "largest_force_left_eV_per_angstrom": 0.119, "dopants": {"Ta": {"effective_coordination_number": 4.89, "oxygen_bond_angstrom": 1.92, "share_of_its_oxygens_on_Si": 0.29, "share_of_its_oxygens_on_Hf": 0.36}}, "Si_O_Si_bridges": 42, "oxygens_on_one_Si": 12, "O_O_bonds": 0}, "structure_from_the_learned_potentials": {"cell_angstrom": [10.5, 10.5, 31.0], "elements": "O Si O Si O O Si Si O Si O Si O O O O Si O O O O Si Si O O O Si O O O O O Si O O O O Si O O O O Si O O Si Si Si O O O Si O O Si O O O O O O Si Si O O O O O Si Si Si Si O O O O O Hf O Hf O Hf O O O O Hf O O O Hf O O O Hf Hf O O O O O Hf O O O Hf O O O O O Hf Hf Hf Hf Hf Hf O O Hf O O O O Hf Hf O Hf O O Hf O Hf O O O O Hf Hf Hf O O O O Ta O O O O O Ta O Ta O Ta O O O O O Ta O Ta O O Ta Ta Ta O O O Ta O O O Ta O O O O O O O O O Ta", "tags": "110001111000001110101000011001101010100010010100000011001001111111111100121211121111221212211211111221221222122112122122212212122222111122121211111111111111111111111111111111111111111111", "positions_angstrom": [[5.796, 0.94, 11.625], [6.452, 3.745, 10.587], [5.775, 4.204, 5.342], [0.482, 7.724, 5.985], [7.397, 4.171, 7.352], [2.501, 3.551, 9.73], [4.281, 0.46, 11.374], [4.234, 8.014, 11.612], [6.767, 3.737, 12.172], [7.151, 4.893, 5.905], [1.87, 5.605, 8.221], [2.647, 4.184, 8.231], [4.549, 8.046, 6.243], [10.038, 4.964, 7.217], [7.117, 2.725, 9.478], [6.826, 5.234, 10.096], [6.363, 6.672, 9.62], [0.224, 9.252, 5.441], [7.668, 7.607, 9.408], [6.677, 8.81, 7.356], [3.361, 1.78, 11.676], [1.114, 0.074, 5.894], [10.056, 5.0, 5.586], [2.691, 8.866, 8.146], [0.391, 0.531, 7.262], [9.991, 3.721, 11.058], [3.452, 3.279, 11.012], [0.072, 7.45, 7.561], [1.223, 1.496, 5.112], [10.164, 5.952, 9.717], [9.238, 9.725, 11.183], [8.544, 4.627, 5.081], [2.62, 9.245, 9.683], [0.797, 4.043, 5.105], [0.442, 1.217, 11.726], [3.434, 2.932, 5.396], [6.929, 10.065, 9.805], [5.918, 7.465, 6.874], [4.088, 4.281, 7.496], [10.306, 6.548, 5.103], [10.111, 1.244, 14.687], [8.363, 1.619, 7.447], [0.286, 5.98, 8.241], [8.761, 6.079, 11.952], [2.669, 10.062, 5.947], [8.442, 6.563, 13.48], [9.507, 0.617, 8.069], [7.537, 9.067, 8.702], [5.611, 6.534, 8.166], [2.092, 7.518, 5.933], [8.942, 9.605, 8.174], [4.738, 3.371, 6.299], [8.45, 1.746, 11.597], [9.881, 1.471, 9.419], [7.131, 2.637, 7.836], [1.788, 3.089, 7.359], [1.684, 7.323, 14.173], [5.706, 2.26, 7.069], [6.842, 6.506, 5.937], [7.012, 7.317, 13.811], [3.744, 10.411, 9.928], [9.884, 2.121, 10.885], [0.462, 8.371, 14.16], [4.303, 9.526, 12.212], [4.893, 3.482, 10.366], [2.968, 7.931, 10.615], [5.503, 7.43, 10.805], [1.17, 9.697, 10.207], [0.286, 10.088, 11.509], [9.999, 5.347, 11.187], [1.808, 2.898, 5.721], [3.081, 8.616, 6.581], [9.177, 6.454, 17.885], [2.063, 8.965, 25.915], [7.166, 2.912, 21.297], [5.564, 8.963, 25.911], [5.572, 7.839, 21.476], [1.742, 4.262, 20.633], [3.582, 7.755, 19.595], [3.814, 2.565, 25.477], [4.717, 8.886, 15.026], [3.804, 1.092, 21.768], [6.693, 1.984, 18.287], [3.737, 2.022, 18.303], [3.816, 4.035, 24.086], [7.316, 4.034, 24.095], [4.415, 6.271, 18.293], [2.072, 6.522, 25.859], [3.981, 3.825, 16.269], [0.313, 4.038, 24.098], [7.313, 2.561, 25.482], [6.018, 7.331, 18.812], [2.342, 8.027, 21.92], [9.063, 6.521, 25.866], [3.773, 6.709, 21.747], [0.287, 1.204, 21.606], [1.384, 3.623, 18.475], [9.145, 0.14, 22.273], [2.27, 5.234, 22.241], [2.067, 3.714, 25.907], [7.318, 1.309, 23.895], [5.479, 9.019, 19.683], [3.822, 6.563, 23.901], [0.306, 1.312, 23.9], [4.551, 2.787, 21.344], [5.566, 5.152, 24.383], [0.311, 9.283, 24.101], [7.317, 6.561, 23.904], [1.01, 0.28, 19.838], [3.812, 9.283, 24.094], [9.062, 3.712, 25.915], [8.879, 3.907, 20.76], [5.617, 4.149, 20.52], [3.815, 7.814, 25.488], [2.158, 9.072, 20.323], [0.313, 7.817, 25.495], [9.064, 5.153, 24.391], [1.985, 0.172, 22.223], [5.565, 1.269, 25.847], [7.314, 7.813, 25.491], [3.813, 1.308, 23.895], [2.523, 0.116, 14.987], [7.316, 9.281, 24.097], [5.565, 6.519, 25.861], [8.44, 0.935, 18.453], [0.312, 2.565, 25.485], [5.589, 0.221, 22.256], [5.565, 10.397, 24.378], [0.316, 6.564, 23.909], [9.062, 8.964, 25.919], [2.062, 10.4, 24.384], [5.561, 3.711, 25.908], [7.296, 6.597, 21.784], [0.651, 8.05, 19.426], [2.133, 4.689, 14.56], [8.824, 5.235, 22.281], [2.062, 1.273, 25.852], [9.062, 10.401, 24.385], [7.4, 0.944, 21.639], [2.067, 5.154, 24.385], [0.169, 3.222, 21.581], [9.06, 1.27, 25.858], [5.344, 4.392, 18.473], [5.55, 5.36, 22.191], [9.363, 7.886, 19.14], [6.551, 3.62, 15.969], [7.368, 5.272, 20.244], [8.489, 7.852, 20.779], [0.255, 9.25, 15.503], [5.031, 1.246, 16.003], [7.551, 0.145, 11.54], [2.556, 5.78, 17.451], [0.956, 0.533, 15.942], [0.796, 5.751, 12.084], [2.319, 5.794, 13.145], [3.849, 10.26, 20.247], [4.846, 9.55, 17.773], [5.315, 5.187, 14.062], [6.999, 10.432, 19.927], [7.686, 10.002, 13.356], [1.912, 1.622, 18.564], [1.826, 2.269, 16.448], [5.356, 2.79, 17.26], [0.707, 9.329, 12.861], [9.588, 7.527, 13.999], [4.037, 10.229, 16.26], [5.297, 7.116, 14.609], [6.777, 4.016, 14.126], [7.336, 2.133, 14.105], [8.858, 9.443, 18.374], [3.969, 7.052, 12.939], [10.079, 4.787, 18.035], [8.879, 3.527, 18.541], [2.31, 10.434, 17.461], [8.263, 5.146, 14.285], [2.186, 4.221, 16.45], [3.167, 4.445, 12.086], [5.106, 6.588, 16.319], [3.722, 5.263, 20.16], [2.212, 2.266, 20.496], [10.464, 1.12, 17.614], [0.188, 4.561, 16.307], [7.928, 0.468, 16.428], [9.104, 1.646, 20.285], [0.036, 5.214, 19.914], [8.312, 0.732, 14.695]]}, "structure_after_r2SCAN": {"cell_angstrom": [10.5, 10.5, 31.0], "elements": "O Si O Si O O Si Si O Si O Si O O O O Si O O O O Si Si O O O Si O O O O O Si O O O O Si O O O O Si O O Si Si Si O O O Si O O Si O O O O O O Si Si O O O O O Si Si Si Si O O O O O Hf O Hf O Hf O O O O Hf O O O Hf O O O Hf Hf O O O O O Hf O O O Hf O O O O O Hf Hf Hf Hf Hf Hf O O Hf O O O O Hf Hf O Hf O O Hf O Hf O O O O Hf Hf Hf O O O O Ta O O O O O Ta O Ta O Ta O O O O O Ta O Ta O O Ta Ta Ta O O O Ta O O O Ta O O O O O O O O O Ta", "tags": "110001111000001110101000011001101010100010010100000011001001111111111100121211121111221212211211111221221222122112122122212212122222111122121211111111111111111111111111111111111111111111", "positions_angstrom": [[5.775, 0.752, 11.752], [6.449, 3.686, 10.592], [5.775, 4.204, 5.342], [0.482, 7.724, 5.985], [7.397, 4.171, 7.352], [2.524, 3.519, 9.714], [4.255, 0.329, 11.438], [4.218, 7.912, 11.642], [6.81, 3.576, 12.152], [7.151, 4.893, 5.905], [1.87, 5.605, 8.221], [2.647, 4.184, 8.231], [4.549, 8.046, 6.243], [10.038, 4.964, 7.217], [7.158, 2.725, 9.466], [6.722, 5.214, 10.144], [6.358, 6.669, 9.63], [0.224, 9.252, 5.441], [7.673, 7.585, 9.385], [6.677, 8.81, 7.356], [3.34, 1.667, 11.656], [1.114, 0.074, 5.894], [10.056, 5.0, 5.586], [2.691, 8.866, 8.146], [0.391, 0.531, 7.262], [10.055, 3.597, 11.06], [3.464, 3.158, 10.985], [0.072, 7.45, 7.561], [1.223, 1.496, 5.112], [10.19, 5.876, 9.726], [9.216, 9.62, 11.066], [8.544, 4.627, 5.081], [2.648, 9.141, 9.702], [0.797, 4.043, 5.105], [0.426, 1.052, 11.734], [3.434, 2.932, 5.396], [6.907, 10.052, 9.799], [5.918, 7.465, 6.874], [4.088, 4.281, 7.496], [10.306, 6.548, 5.103], [10.274, 1.09, 14.711], [8.363, 1.619, 7.447], [0.286, 5.98, 8.241], [8.782, 5.878, 11.939], [2.669, 10.062, 5.947], [8.497, 6.288, 13.492], [9.507, 0.617, 8.069], [7.537, 9.067, 8.702], [5.611, 6.534, 8.166], [2.092, 7.518, 5.933], [8.942, 9.605, 8.174], [4.738, 3.371, 6.299], [8.453, 1.629, 11.558], [9.928, 1.436, 9.406], [7.131, 2.637, 7.836], [1.788, 3.089, 7.359], [1.773, 7.217, 14.145], [5.706, 2.26, 7.069], [6.842, 6.506, 5.937], [7.097, 7.079, 13.817], [3.792, 10.277, 9.968], [9.905, 2.004, 10.898], [0.467, 8.159, 14.112], [4.162, 9.406, 12.285], [4.915, 3.312, 10.355], [2.99, 7.792, 10.592], [5.539, 7.48, 10.815], [1.191, 9.576, 10.203], [0.252, 9.932, 11.468], [10.061, 5.218, 11.184], [1.808, 2.898, 5.721], [3.081, 8.616, 6.581], [9.314, 6.059, 17.876], [2.249, 8.523, 25.906], [7.328, 2.494, 21.302], [5.749, 8.521, 25.902], [5.732, 7.413, 21.435], [1.895, 3.868, 20.631], [3.736, 7.389, 19.512], [4.0, 2.123, 25.468], [4.791, 8.582, 15.007], [3.987, 0.662, 21.766], [6.813, 1.625, 18.286], [3.88, 1.602, 18.244], [4.002, 3.593, 24.077], [7.501, 3.592, 24.086], [4.576, 5.905, 18.294], [2.258, 6.08, 25.851], [4.1, 3.442, 16.212], [0.499, 3.596, 24.09], [7.499, 2.119, 25.473], [6.192, 6.947, 18.777], [2.53, 7.611, 21.89], [9.249, 6.079, 25.858], [3.953, 6.291, 21.776], [0.455, 0.793, 21.618], [1.555, 3.252, 18.467], [9.322, -0.285, 22.255], [2.453, 4.8, 22.233], [2.253, 3.271, 25.898], [7.503, 0.866, 23.887], [5.639, 8.624, 19.667], [4.008, 6.121, 23.892], [0.492, 0.87, 23.892], [4.718, 2.354, 21.305], [5.752, 4.71, 24.374], [0.497, 8.841, 24.092], [7.502, 6.119, 23.896], [1.172, -0.117, 19.837], [3.998, 8.841, 24.086], [9.247, 3.27, 25.906], [9.036, 3.488, 20.755], [5.779, 3.736, 20.517], [4.001, 7.372, 25.479], [2.324, 8.661, 20.302], [0.499, 7.374, 25.486], [9.249, 4.711, 24.382], [2.16, -0.247, 22.2], [5.75, 0.827, 25.838], [7.499, 7.371, 25.482], [3.998, 0.866, 23.886], [2.612, -0.251, 14.988], [7.501, 8.838, 24.088], [5.751, 6.077, 25.852], [8.558, 0.552, 18.474], [0.498, 2.123, 25.476], [5.768, -0.216, 22.233], [5.75, 9.955, 24.369], [0.501, 6.122, 23.9], [9.247, 8.522, 25.91], [2.248, 9.958, 24.375], [5.747, 3.269, 25.899], [7.474, 6.172, 21.778], [0.79, 7.659, 19.408], [2.26, 4.563, 14.592], [8.992, 4.814, 22.261], [2.248, 0.831, 25.843], [9.248, 9.958, 24.376], [7.572, 0.529, 21.65], [2.252, 4.712, 24.376], [0.338, 2.81, 21.56], [9.245, 0.828, 25.849], [5.476, 4.005, 18.455], [5.736, 4.929, 22.184], [9.503, 7.503, 19.108], [6.639, 3.294, 15.948], [7.527, 4.853, 20.228], [8.626, 7.455, 20.743], [0.167, 9.066, 15.416], [5.192, 0.887, 15.958], [7.557, 0.029, 11.567], [2.692, 5.411, 17.464], [1.078, 0.244, 15.939], [0.842, 5.614, 12.099], [2.379, 5.644, 13.159], [4.012, 9.858, 20.227], [5.01, 9.19, 17.745], [5.388, 4.925, 14.046], [7.165, 10.053, 19.896], [7.839, 9.797, 13.33], [2.037, 1.239, 18.578], [1.964, 1.93, 16.425], [5.468, 2.418, 17.256], [0.615, 9.102, 12.793], [9.686, 7.183, 14.018], [4.16, 9.906, 16.279], [5.385, 6.824, 14.604], [6.854, 3.733, 14.135], [7.534, 1.891, 14.058], [9.019, 9.065, 18.322], [4.046, 6.852, 12.904], [10.22, 4.391, 18.038], [9.023, 3.126, 18.54], [2.421, 10.06, 17.443], [8.336, 4.867, 14.284], [2.326, 3.891, 16.434], [3.197, 4.302, 12.076], [5.213, 6.294, 16.311], [3.909, 4.893, 20.161], [2.383, 1.874, 20.48], [10.633, 0.785, 17.66], [0.319, 4.159, 16.304], [8.094, 0.218, 16.418], [9.259, 1.242, 20.291], [0.191, 4.821, 19.906], [8.509, 0.49, 14.695]]}, "run_times": ["melt and quench of 2 cells with the learned potential PET-MAD, 64 runs (186 atoms): 2,757 to 5,511 s each on 4 vCPUs (AMD EPYC, Intel Xeon).", "r²SCAN relaxation, 128 runs (186 atoms): 140 to 1,916 s each on 16 vCPUs (AMD EPYC, Intel Xeon).", "HSE06 single point, 4 runs (186 atoms): 699 to 1,373 s each on 16 vCPUs (AMD EPYC, Intel Xeon)."]}